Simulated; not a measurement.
{"formula": "Mg2PdPt3Si4", "space_group": "P-4m2", "property": "relaxed structure and formation energy", "method": {"name": "r²SCAN", "program": "dft", "known_error": "On alloys and other crystals with few anions or none in our tests, it missed measured formation enthalpies by 0.05 eV per atom and volumes by 1.5% on average. Its competing phases and elements may have used any of our builds. Put on one zero, their energies agreed within 0.13 meV per atom in nine of ten, but about one magnetic run in fifty ended in another state."}, "notes": ["A learned potential took the relaxation's first steps, and DFT finished it. No distortion of lower symmetry was looked for, except any that an order of spins or orbitals brings, so the crystal may be unstable against one.", "The values with spin–orbit coupling rest on a further run, with no atom moved. All the others leave it out.", "The hull is built from a list of measured and predicted phases of these elements, in the same method. Most of those were relaxed by a learned potential and then loosely by DFT, which in a few left the potential's cell as it was.", "In our tests the cohesive energies of 22 transition metals missed by 0.4 eV per atom on average, and a compound carries its elements' errors in proportion.", "The states at the Fermi level are averaged over about 0.1 eV.", "A label such as Pt1 counts that element's sites, in the structure's order.", "Our list of phases has no other structure of this formula, so none was compared."], "caution": "Some of these results are doubtful; see the notes after them.", "values": {"formation_energy_eV_per_atom": -0.624, "energy_above_hull_meV_per_atom": 100, "cohesive_energy_eV_per_atom": 4.95, "band_gap_eV": 0.0, "states_at_fermi_level_per_eV_per_atom": 0.43, "unenhanced_sommerfeld_coefficient_mJ_per_K2_per_mol_of_atoms": 1.02, "density_g_per_cm3": 8.74, "volume_Å3_per_atom": 16.19, "magnetic_order": "none", "formation_energy_with_spin_orbit_eV_per_atom": -0.622, "band_gap_with_spin_orbit_eV": 0.0, "states_at_fermi_level_with_spin_orbit_per_eV_per_atom": 0.42, "dimensions_of_bonding": 3, "is_polar": false, "nearest_neighbours_Å": {"Pt–Si": 2.36, "Pd–Si": 2.45, "Mg–Si": 2.97}, "neighbours": {"Mg": "8 Si (4 at 2.97 and 4 at 3.35 Å), 6 Pt (4 at 3.05 and 2 at 3.22 Å) and 2 Pd at 3.22 Å", "Pd": "4 Si at 2.45 Å, 4 Pt at 2.77 Å and 4 Mg at 3.22 Å", "Pt1": "4 Si at 2.45 Å, 4 Pd at 2.77 Å and 4 Mg at 3.22 Å", "Pt2": "5 Si (1 at 2.36 and 4 at 2.44 Å) and 4 Mg at 3.05 Å", "Si1 and Si2": "4 Pt at 2.44 Å, 4 Si at 2.77 Å and 4 Mg at 3.35 Å", "Si3": "3 Pt (1 at 2.36 and 2 at 2.45 Å), 2 Pd at 2.45 Å and 4 Mg at 2.97 Å"}, "shortest_distances_of_other_pairs_Å": {"Mg–Mg": 3.91, "Pd–Pd": 3.91, "Pt–Pt": 3.91}, "lowest_mixture_of_other_formulas": [{"formula": "Mg4Pt7Si6", "space_group": "Im-3m", "share_of_atoms": 0.729, "formation_energy_eV_per_atom": -0.824, "structure_is_by_analogy": true}, {"formula": "Mg4Pd7Si6", "space_group": "Im-3m", "share_of_atoms": 0.121, "formation_energy_eV_per_atom": -0.599, "structure_is_by_analogy": true}, {"formula": "Pd2Si", "space_group": "P-62m", "share_of_atoms": 0.075, "formation_energy_eV_per_atom": -0.683, "structure_is_from": "the Materials Project"}, {"formula": "Si", "share_of_atoms": 0.075}], "energy_above_that_mixture_meV_per_atom": 100}, "structure": {"cell": {"a": 3.914, "c": 10.57}, "sites": [["Mg", "2g", 0, 0.5, 0.2424], ["Pd", "1a", 0, 0, 0], ["Pt", "1b", 0.5, 0.5, 0], ["Pt", "2g", 0, 0.5, 0.6374], ["Si", "1c", 0.5, 0.5, 0.5], ["Si", "1d", 0, 0, 0.5], ["Si", "2g", 0, 0.5, 0.8604]], "relaxed_in": "r²SCAN", "before_relaxation": {"source": "a calculated one from the Alexandria database", "space_group": "P-4m2", "cell": {"a": 3.918, "c": 10.74}, "sites": [["Mg", "2g", 0, 0.5, 0.2459], ["Pd", "1a", 0, 0, 0], ["Pt", "1b", 0.5, 0.5, 0], ["Pt", "2g", 0, 0.5, 0.6393], ["Si", "1c", 0.5, 0.5, 0.5], ["Si", "1d", 0, 0, 0.5], ["Si", "2g", 0, 0.5, 0.8594]]}}, "notes_on_the_results": {"notes": ["In a separate calculation of its elastic constants at 0 K, a strain lowered the structure's energy, so it came out mechanically unstable. These values are for it undistorted.", "The formation energy is relative to hcp Mg, fcc Pd (ferromagnetic in r²SCAN, unlike the real metal; the moments lower that metal by about 10 meV per Pd atom), fcc Pt and diamond Si.", "No lower state came from starting with parallel spins."]}, "run_times": {"relaxation_and_ground_state": ["The learned potential PET-MAD, first guess at the structure, which DFT may not use (10 atoms): 14 s on 4 vCPUs (AMD EPYC).", "r²SCAN single point, 5 runs (10 atoms): from 13 s (196 k-points, light settings) to 29 s (588 k-points) on 4 vCPUs (Intel Xeon), summing to 1.7 min.", "r²SCAN relaxation (10 atoms, 256 k-points, 5 steps): 8 s on 16 vCPUs (Intel Xeon).", "r²SCAN single point with band energies (10 atoms, 294 k-points, bands at 149 k-points): 10 s on 16 vCPUs (AMD EPYC).", "r²SCAN single point with density of states (10 atoms, 128 k-points, 1,024-point k-mesh for the density of states): 23 s on 4 vCPUs (Intel Xeon).", "r²SCAN+SOC single point with density of states (10 atoms, 128 k-points, 1,024-point k-mesh for the density of states): 15 s on 16 vCPUs (AMD EPYC).", "Together these used 18 vCPU-minutes."]}}